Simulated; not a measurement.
{"formula": "BaTiSe3", "space_group": "Cmc2_1", "property": "electric field gradients and quadrupole couplings", "method": {"name": "r²SCAN+rVV10", "program": "dft", "known_error": "In our tests on 74 crystals, 83 quadrupole couplings of various elements lay typically 10% from the measured ones, and within 25% four times in five, though small ones can be far off."}, "notes": ["The gradients are for atoms at rest. Vzz is the tensor's principal value of largest size. A coupling is the size of eQVzz/h, for the isotope's tabulated quadrupole moment Q (Stone, IAEA, INDC(NDS)-0833, 2021). A site's number counts its element's sites in the structure's order."], "caution": "Some of these results are doubtful; see the notes after them.", "values": {"sites": {"Ba": {"Vzz_1e21_V_per_m2": 4.32, "asymmetry": 0.05, "isotope": "137Ba", "quadrupole_coupling_size_MHz": 24.6, "highest_NQR_line_MHz": 12.3}, "Ti": {"Vzz_1e21_V_per_m2": -2.68, "asymmetry": 0.31, "Vzz_axis": "at 40° to its shortest bond (to Se)", "isotope": "49Ti", "quadrupole_coupling_size_MHz": 16.0, "highest_NQR_line_MHz": 3.39}, "Se1": {"Vzz_1e21_V_per_m2": 8.56, "asymmetry": 0.26}, "Se2": {"Vzz_1e21_V_per_m2": 8.4, "asymmetry": 0.52}}}, "structure": {"cell": {"a": 7.041, "b": 12.197, "c": 6.011}, "sites": [["Ba", "4a", 0, 0.1627, 0], ["Ti", "4a", 0, 0.4764, 0.238], ["Se", "4a", 0, 0.332, 0.5171], ["Se", "8b", 0.2477, 0.0865, 0.4908]], "relaxed_in": "r²SCAN+rVV10", "starting_structure": "a calculated one from the Open Quantum Materials Database"}, "ground_state": {"method": "r²SCAN+rVV10", "program": "dft", "energy_above_hull_meV_per_atom": 0, "magnetic_order": "none"}, "notes_on_the_results": {"notes": ["At Ba, Se1 and Se2, a coarser mesh of k-points may change the gradient by up to a quarter, or by 0.04 × 10²¹ V/m² where it is small.", "The remaining notes are on the crystal's structure and ground state.", "The ground state's bands, in r²SCAN+rVV10, touch or overlap only slightly, and that functional can close a real gap."]}, "run_times": {"this_property": ["r²SCAN+rVV10 single point with electric field gradients, 2 runs (10 atoms): 30 s (720 k-points) and 64 s (1,536 k-points) on 16 vCPUs (Intel Xeon)."]}}